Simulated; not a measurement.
{"formula": "CuV2O6", "space_group": "C2/m", "property": "phonon spectrum", "method": {"name": "harmonic phonons by finite displacements in r²SCAN", "program": "Our DFT code for the forces and phonopy 4.13 for the interpolation, with our own scripts for the force constants and sums", "known_error": "In our tests of r²SCAN, 11 of 136 crystals with a measured structure had an imaginary mode, and in 7 crystals whose lowest mode was at 20i to 73i cm⁻¹, VASP's lay within 9 cm⁻¹ of it."}, "notes": ["The force constants are from frozen waves at 14 distinct wavevectors, on a superlattice that is at least 13 Å across.", "The LO–TO splitting is from Born charges and ε∞ found by perturbation theory in our DFT code with PBEsol+U, on the crystal as relaxed in PBEsol+U, with a U of 7 eV on Cu and 2.4 eV on V, so the longitudinal modes and the highest frequency are less sure than the rest.", "The optical frequencies at Γ are without the shift of the longitudinal modes.", "The zone's boundary is listed only where a wave doubles the cell.", "The dispersion's lines are in the reciprocal axes of the conventional cell, and run from Γ up to the wave that doubles the primitive cell. A point with * is interpolated, which is least sure for the lowest branches, and can make a real mode imaginary. At ζ = 0 the longitudinal modes have their shift for that direction.", "A negative frequency is an imaginary one.", "Wavevectors q are in the reciprocal axes of the conventional cell.", "The remaining notes are on the crystal's structure and ground state.", "r²SCAN can choose the wrong magnetic order, or give one to a crystal that really has none."], "caution": "Some of these results are doubtful; see the notes after them.", "values": {"has_imaginary_modes": true, "most_imaginary_frequency_cm-1": -54, "most_imaginary_at": "q = (0, 0, 1/2)", "highest_frequency_cm-1": 960, "optical_frequencies_at_gamma_cm-1": [116, 120, 149, 150, 198, 224, 250, 282, 287, 301, 302, 313, 365, 383, 442, 444, 524, 524, 531, 736, 799, 824, 866, 937], "highest_longitudinal_frequency_at_gamma_cm-1": 960, "frequencies_at_zone_boundary_cm-1": {"q = (0, 0, 1/2)": [-54, 32, 96, 111, 124, 152, 177, 179, 222, 233, 293, 295, 298, 310, 317, 360, 381, 398, 480, 523, 528, 580, 736, 809, 813, 929, 946], "q = (1, 0, 0)": [-52, 79, 101, 110, 153, 158, 176, 189, 225, 243, 255, 262, 284, 307, 344, 345, 401, 438, 471, 521, 521, 528, 737, 818, 857, 925, 956], "q = (1/2, 1/2, 0)": [92, 103, 126, 136, 164, 177, 195, 205, 230, 254, 263, 332, 347, 357, 371, 418, 418, 439, 452, 487, 498, 727, 743, 845, 845, 886, 908], "q = (1, 0, 1/2)": [98, 104, 111, 119, 121, 145, 156, 177, 235, 241, 260, 288, 301, 305, 332, 345, 359, 398, 497, 522, 523, 545, 736, 833, 868, 920, 938], "q = (1/2, 1/2, 1/2)": [108, 114, 123, 141, 166, 183, 189, 204, 248, 254, 267, 318, 340, 364, 367, 375, 428, 433, 478, 493, 495, 727, 760, 808, 842, 897, 911]}, "dispersion_cm-1": {"(ζ, 0, 0)": {"ζ = 0": [0, 0, 0, 116, 120, 149, 163, 224, 239, 250, 284, 287, 301, 302, 313, 365, 392, 442, 446, 523, 524, 532, 736, 824, 864, 937, 960], "ζ = 1/2": [-40, 46, 93, 105, 141, 150, 159, 212, 233, 240, 268, 269, 294, 306, 334, 362, 395, 441, 450, 522, 522, 530, 736, 824, 860, 930, 953], "ζ = 1": [-52, 79, 101, 110, 153, 158, 176, 189, 225, 243, 255, 262, 284, 307, 344, 345, 401, 438, 471, 521, 521, 528, 737, 818, 857, 925, 956]}, "(0, ζ, 0)": {"ζ = 0": [0, 0, 0, 116, 121, 149, 150, 198, 224, 250, 282, 287, 301, 313, 337, 365, 383, 442, 444, 524, 531, 736, 799, 824, 825, 866, 937], "ζ = 1/2": [99, 124, 136, 146, 166, 171, 176, 206, 227, 255, 257, 339, 341, 359, 362, 419, 424, 443, 448, 487, 501, 723, 778, 779, 867, 891, 909], "ζ = 1": [-52, 79, 101, 110, 153, 158, 176, 189, 225, 243, 255, 262, 284, 307, 344, 345, 401, 438, 471, 521, 521, 528, 737, 818, 857, 925, 956]}, "(0, 0, ζ)": {"ζ = 0": [0, 0, 0, 116, 120, 149, 164, 198, 224, 250, 285, 287, 301, 302, 313, 365, 383, 442, 458, 523, 524, 569, 736, 801, 824, 937, 948], "ζ = 1/4*": [-41, 14, 72, 100, 134, 153, 169, 181, 230, 239, 288, 290, 300, 309, 315, 359, 383, 417, 474, 523, 525, 574, 736, 803, 821, 934, 946], "ζ = 1/2": [-54, 32, 96, 111, 124, 152, 177, 179, 222, 233, 293, 295, 298, 310, 317, 360, 381, 398, 480, 523, 528, 580, 736, 809, 813, 929, 946]}}, "density_of_states": {"bin_width_cm-1": 50, "percent_of_modes": [1, 4, 11, 10, 9, 7, 10, 9, 6, 8, 4, 1, 0, 1, 3, 3, 5, 4, 6, 0], "percent_imaginary": 0.9}, "mean_frequency_cm-1": null, "zero_point_energy_meV_per_atom": null, "vibrational_entropy_J_per_K_mol_atoms": null, "isochoric_heat_capacity_J_per_K_mol_atoms": null}, "structure": {"cell": {"a": 9.199, "b": 3.502, "c": 6.507, "beta": 109.02}, "sites": [["Cu", "2a", 0, 0, 0], ["V", "4i", 0.1986, 0, 0.6646], ["O", "4i", 0.0372, 0, 0.7337], ["O", "4i", 0.3033, 0, 0.4278], ["O", "4i", 0.3464, 0, 0.892]], "relaxed_in": "r²SCAN", "starting_structure": "a calculated one from the Open Quantum Materials Database"}, "ground_state": {"method": "r²SCAN", "program": "our DFT code", "energy_above_hull_meV_per_atom": 8, "magnetic_order": "antiferromagnetic"}, "notes_on_the_results": {"notes": ["There are imaginary modes at 4 of the 14 wavevectors that were calculated. The lowest calculated mode is 54i cm⁻¹ at q = (0, 0, 1/2). It has 50% of its kinetic energy on O and 50% on V, and moves the atoms mostly along b. O moves furthest. So the crystal would distort at 0 K, unless zero-point motion prevents it. Heat can make such a structure stable, which harmonic phonons can't show.", "The sums over the modes don't count as values, since they need every mode to be real. With every imaginary mode, which is 0.9% of all, taken as a real one of the same size, the sums over the zone give a mean frequency of 398 cm⁻¹, a zero-point energy of 74.1 meV per atom, and at 298 K an entropy of 19.0 and a heat capacity of 18.1 J/(K·mol of atoms).", "The forces are those of its calculated antiferromagnetic order at 0 K.", "The remaining notes are on the crystal's structure and ground state.", "The crystal lies 8 meV per atom above another structure of this formula, one from the Materials Project in space group P-1.", "Without a U, the gap in r²SCAN of a compound with moments on an open d shell can be several times too narrow."]}, "run_times": {"this_property": ["Our DFT code, r²SCAN single point, 169 runs (spin-polarised): from 12 s (18 atoms, 144 k-points) to 1.9 min (72 atoms, 36 k-points) on 16 vCPUs, summing to 2.7 h.", "Our DFT code, PBEsol+U single point, 4 runs (18 atoms, spin-polarised): from 8 s (36 k-points, light settings) to 13 s (60 k-points) on 4 vCPUs (AMD EPYC), summing to 44 s.", "Our DFT code, PBEsol+U single point (18 atoms, 225 k-points, spin-polarised): 18 s on 16 vCPUs (AMD EPYC).", "Our DFT code, PBEsol+U search for the lowest filling of the orbitals, 2 runs (18 atoms, 16 k-points, spin-polarised, light settings): 8 to 19 s each on 4 vCPUs (AMD EPYC).", "Our DFT code, PBEsol+U relaxation (18 atoms, 60 k-points, spin-polarised, 8 steps): 14 s on 16 vCPUs (AMD EPYC).", "Our DFT code, PBEsol+U single point with band energies, 3 runs (18 atoms, 225 k-points, spin-polarised): from 16 s (bands at 52 k-points) to 21 s (bands at 104 k-points) on 16 vCPUs (AMD EPYC), summing to 55 s.", "Our DFT code, PBEsol+U DFPT permittivity and Born charges with their ground state (18 atoms, 108 k-points, 160-point k-mesh for the field's response in a reduced basis, spin-polarised): 5.0 min on 16 vCPUs (AMD EPYC).", "phonopy, phonon spectrum and thermal properties from given force constants (9 atoms): 5 s on 4 vCPUs (Intel Xeon).", "phonopy, phonon density of states from given force constants (9 atoms): 3 s on 4 vCPUs (Intel Xeon).", "phonopy, phonon dispersion from given force constants (9 atoms): 2 s on 4 vCPUs (Intel Xeon).", "Together these used 44 vCPU-hours."]}}